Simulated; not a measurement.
{"formula": "CuMn2(PO4)2", "space_group": "P-1", "property": "lattice thermal conductivity", "of": {"temperature_K": 300}, "method": {"name": "the phonons' Boltzmann equation with three-phonon, four-phonon and isotope scattering but none by spins, and wave-like tunnelling between branches, on forces from r²SCAN+U", "program": "The DFT code, phono3py 4.13 and FourPhonon 1.3, with our own scripts for the force constants", "known_error": "In our test of r²SCAN near 300 K on 44 crystals that are bonded in three dimensions, it lay typically 13% above single crystals' measured values and 50% above polycrystals', and one in ten was off by a factor of 2. None of those was a metal or a magnet, or held hydrogen."}, "notes": ["The crystal is taken as perfectly ordered, and any mixing of its elements on one kind of site, as in a solid solution, would usually lower the conductivity, and greatly if their masses differ widely.", "The conductivity is a mean over directions, for the perfect lattice as it is at 0 K, whether or not that survives to this temperature.", "The force constants were fitted to the forces in 142 randomly displaced supercells, with Born charges found by perturbation theory with PBEsol+U, on the crystal as relaxed in that, with a U of 7 eV on Cu and 3.9 eV on Mn.", "The forces are those of the ferrimagnetic state that was calculated, at 0 K. Heat that the spins carry is left out, and so is their scattering of phonons. That scattering would lower the lattice's part, above all where the spins are disordered. In our test at 300 K, MnF₂, MnO and MnTe, and NiO and Fe₂O₃ with a U, came out at 0.7 to 1.4 times their measured conductivities, but Cr₂O₃ at 3.4 times.", "The strongest bonds set the cubic forces' share, which says little of a loosely held atom.", "The carriers' medians are weighted by the heat that each mode carries, and that of the free path needn't be the product of the other two. These medians follow whichever modes still carry the heat, so more scattering can raise them.", "Branches are counted from the lowest at each wavevector.", "The phonons' mesh has 693 wavevectors, and a listed mode's share of the heat is that of all its equivalent wavevectors together. The modes nearest Γ also stand for the longer waves that the mesh misses, so their shares, and those of the lowest frequencies, depend on the mesh.", "Tunnelling between branches is in the conductivity, and is left out of the shares of the heat and of the medians.", "An element's sites are numbered in the order in which the structure lists them.", "The heat capacity and the diffusivity too are the vibrations' alone.", "Wavevectors q are in the reciprocal axes of the conventional cell.", "The remaining notes are on the crystal's structure and ground state.", "r²SCAN+U can choose the wrong magnetic order, or give one to a crystal that really has none."], "caution": "The crystal's structure or ground state is in some doubt; see the notes after the results.", "values": {"conductivity_W_per_m_K": 7.0, "conductivity_by_axis_W_per_m_K": {"a": 7.8, "b": 7.2, "c": 6.5}, "principal_conductivities_W_per_m_K": [5.5, 7.0, 8.4], "isotopically_pure_conductivity_W_per_m_K": 7.0, "conductivity_in_100_nm_grains_W_per_m_K": 4.6, "conductivity_by_axis_within_one_100_nm_grain_W_per_m_K": {"a": 5.1, "b": 4.6, "c": 4.5}, "frequency_below_which_heat_is_carried_in_100_nm_grains_cm-1": {"50%": 79, "90%": 189}, "percent_of_heat_by_the_lowest_three_branches_in_100_nm_grains": 70, "lattice_thermal_diffusivity_mm2_per_s": 2.9, "isochoric_heat_capacity_MJ_per_m3_K": 2.39, "heat_carriers": {"median_free_path_nm": 40, "median_speed_km_per_s": 2.8, "median_lifetime_ps": 11, "percent_of_heat_capacity_that_carries_half_the_heat": 1.0}, "frequency_below_which_heat_is_carried_cm-1": {"50%": 63, "90%": 163}, "percent_of_heat_by_frequency_cm-1": {"0 to 25": 11, "25 to 50": 26, "50 to 75": 24, "75 to 100": 15, "100 to 125": 8, "125 to 150": 4, "150 to 175": 3, "175 to 200": 3, "200 to 225": 1, "over 225": 4}, "percent_of_heat_by_branch": {"1": 28, "2": 30, "3": 21, "4": 3, "5": 3, "6": 2, "7 to 39": 12}, "modes_that_carry_the_most_heat": [{"branch": 3, "at": "q = (1/11, 0, 0)", "equivalent_wavevectors": 2, "frequency_cm-1": 46, "speed_km_per_s": 6.9, "lifetime_ps": 23, "percent_of_heat": 2.1}, {"branch": 2, "at": "q = (1/11, 1/9, 0)", "equivalent_wavevectors": 2, "frequency_cm-1": 23, "speed_km_per_s": 2.9, "lifetime_ps": 110, "percent_of_heat": 1.9}, {"branch": 2, "at": "q = (0, 0, 1/7)", "equivalent_wavevectors": 2, "frequency_cm-1": 24, "speed_km_per_s": 3.5, "lifetime_ps": 67, "percent_of_heat": 1.9}, {"branch": 3, "at": "q = (1/11, 1/9, 0)", "equivalent_wavevectors": 2, "frequency_cm-1": 46, "speed_km_per_s": 5.5, "lifetime_ps": 28, "percent_of_heat": 1.8}, {"branch": 2, "at": "q = (1/11, 0, 0)", "equivalent_wavevectors": 2, "frequency_cm-1": 23, "speed_km_per_s": 3.3, "lifetime_ps": 83, "percent_of_heat": 1.8}, {"branch": 1, "at": "q = (0, 1/9, 0)", "equivalent_wavevectors": 2, "frequency_cm-1": 21, "speed_km_per_s": 2.8, "lifetime_ps": 99, "percent_of_heat": 1.7}, {"branch": 1, "at": "q = (0, 1/9, 1/7)", "equivalent_wavevectors": 2, "frequency_cm-1": 27, "speed_km_per_s": 3.3, "lifetime_ps": 68, "percent_of_heat": 1.6}, {"branch": 3, "at": "q = (0, 1/9, 0)", "equivalent_wavevectors": 2, "frequency_cm-1": 43, "speed_km_per_s": 5.8, "lifetime_ps": 22, "percent_of_heat": 1.6}], "heat_capacity_weighted_anharmonic_linewidth_percent_of_frequency": 1.8, "cubic_forces_at_classical_thermal_displacements_percent_of_harmonic": 14, "four_phonon_percent_of_heat_carrying_phonons_scattering": 8, "tunnelling_percent_of_conductivity": 4}, "structure": {"cell": {"a": 4.818, "b": 5.439, "c": 6.585, "alpha": 72.63, "beta": 86.68, "gamma": 69.2}, "sites": [["Cu", "1a", 0, 0, 0], ["Mn", "2i", 0.2891, 0.2633, 0.3064], ["P", "2i", 0.3663, 0.3369, 0.7805], ["O", "2i", 0.1721, 0.6328, 0.6696], ["O", "2i", 0.235, 0.2222, -0.0057], ["O", "2i", 0.3217, 0.6637, 0.1668], ["O", "2i", 0.3936, 0.1478, 0.6409]], "relaxed_in": "r²SCAN+U (U = 1.7 eV on Mn)", "starting_structure": "a calculated one from the Open Quantum Materials Database"}, "ground_state": {"method": "r²SCAN+U", "program": "dft", "energy_above_hull_meV_per_atom": 0, "magnetic_order": "ferrimagnetic"}, "notes_on_the_results": {"notes": ["The direction of the lowest principal value lies 26° from the normal to a and b.", "The conductivity would be 9% higher without four-phonon scattering, and unchanged in the relaxation-time approximation.", "Our own correction for the longest sound waves, which phono3py's mesh samples poorly, gives 13% of the conductivity.", "The grains' walls are taken to scatter every phonon. The conductivity in grains includes 0.26 W/(m K) of tunnelling, which was calculated again with the walls' scattering added to the modes' widths. The values by axis within one grain include tunnelling.", "Tunnelling isn't calculated again for the mean values without four-phonon scattering and with one isotope of each element, but is held at 0.26 W/(m K).", "By the fitted force constants, the lowest optical mode at Γ is 107 cm⁻¹, with 47% of its kinetic energy on O (22% on O1 and 20% on O4), 41% on Mn and 12% on P; and the lowest mode of the waves that double the cell, at q = (0, 0, 1/2), is 53 cm⁻¹, with 33% of its kinetic energy on Mn, 30% on O (10% on O2), 21% on Cu and 15% on P. A mode can be low because its atoms are heavy, so these shares needn't show which atom is held most loosely.", "A separate calculation of its harmonic spectrum, by frozen waves, found no imaginary mode at its own wavevectors.", "The remaining notes are on the crystal's structure and ground state.", "The crystal has moments on Cu, which has no U, and in our tests on such compounds the gap in r²SCAN+U was typically a third of HSE06's."]}, "run_times": {"this_property": ["Drawing of randomly displaced supercells: 2 s on 4 vCPUs (AMD EPYC).", "r²SCAN+U single point, 146 runs (spin-polarised): from 12 s (39 atoms, 12 k-points) to 65 s (65 atoms, 3×3×3 k-mesh) on 16 vCPUs (AMD EPYC), summing to 56 min.", "PBEsol+U single point, 4 runs (13 atoms, spin-polarised): from 8 s (40 k-points, light settings) to 19 s (75 k-points) on 4 vCPUs (AMD EPYC), summing to 56 s.", "PBEsol+U single point (13 atoms, 280 k-points, spin-polarised): 14 s on 16 vCPUs (AMD EPYC).", "PBEsol+U search for the lowest filling of the orbitals, 2 runs (13 atoms, 18 k-points, spin-polarised, light settings): 8 to 9 s each on 4 vCPUs (AMD EPYC).", "PBEsol+U relaxation (13 atoms, 75 k-points, spin-polarised, 6 steps): 16 s on 16 vCPUs (AMD EPYC).", "PBEsol+U single point with band energies, 3 runs (13 atoms, 280 k-points, spin-polarised): from 15 s (bands at 30 k-points) to 22 s (bands at 241 k-points) on 16 vCPUs (AMD EPYC), summing to 53 s.", "PBEsol+U DFPT permittivity and Born charges with their ground state (13 atoms, 160 k-points, further k-points of its own for the field's response, spin-polarised): 6 s on one H100 GPU.", "phono3py and FourPhonon, phonon Boltzmann transport with three-phonon scattering and randomly sampled four-phonon processes, after a fit of force constants to given forces (13 atoms, 693 three-phonon q-points): 8.2 min on 16 vCPUs (AMD EPYC).", "Together these used 18 vCPU-hours and 6 s of an H100."]}}